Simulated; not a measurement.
{"formula": "LaMnNi4H7", "space_group": "F-43m", "property": "relaxed structure and formation energy", "method": {"name": "r²SCAN", "program": "dft", "known_error": "On magnetic metals in our tests, it missed measured formation enthalpies by 0.08 eV per atom and volumes by 2% on average. Its competing phases and elements may have used any of our builds. Put on one zero, their energies agreed within 0.13 meV per atom in nine of ten, but about one magnetic run in fifty ended in another state."}, "notes": ["A learned potential took the relaxation's first steps, and DFT finished it. No distortion of lower symmetry was looked for, except any that an order of spins or orbitals brings, so the crystal may be unstable against one.", "The hull is built from a list of measured and predicted phases of these elements, in the same method. Most of those were relaxed by a learned potential and then loosely by DFT, which in a few left the potential's cell as it was.", "In our tests the cohesive energies of 22 transition metals missed by 0.4 eV per atom on average, and a compound carries its elements' errors in proportion.", "The states at the Fermi level are averaged over about 0.1 eV.", "The formation energy leaves out zero-point energy, which matters with so much hydrogen.", "A label such as H1 counts that element's sites, in the structure's order.", "Our list of phases has no other structure of this formula, so none was compared.", "r²SCAN can give a metal moments that are too large, or that the real one lacks, and can choose the wrong order."], "structure": {"cell": {"a": 7.607}, "sites": [["La", "4a", 0, 0, 0], ["Mn", "4c", 0.25, 0.25, 0.25], ["Ni", "16e", 0.6238, 0.6238, 0.6238], ["H", "4b", 0.5, 0.5, 0.5], ["H", "24g", -0.0021, 0.25, 0.25]], "relaxed_in": "r²SCAN", "before_relaxation": {"source": "a calculated one, made by putting other elements into a structure from the Materials Project or the Crystallography Open Database and relaxing it with the learned potential PET-OMat", "space_group": "F-43m", "cell": {"a": 7.559}, "sites": [["La", "4a", 0, 0, 0], ["Mn", "4c", 0.25, 0.25, 0.25], ["Ni", "16e", 0.6249, 0.6249, 0.6249], ["H", "4b", 0.5, 0.5, 0.5], ["H", "24g", 0.0048, 0.25, 0.25]]}}, "values": {"formation_energy_eV_per_atom": -0.251, "energy_above_hull_meV_per_atom": 123, "cohesive_energy_eV_per_atom": 3.49, "band_gap_eV": 0.0, "states_at_fermi_level_per_eV_per_atom": 0.19, "unenhanced_sommerfeld_coefficient_mJ_per_K2_per_mol_of_atoms": 0.44, "density_g_per_cm3": 6.57, "volume_Å3_per_atom": 8.47, "magnetic_order": "ferrimagnetic", "kind_of_order_is_decided_in_this_method": true, "net_moment_μB_per_formula_unit": 3.02, "dimensions_of_bonding": 3, "is_polar": false, "nearest_neighbours_Å": {"Ni–H": 1.63, "Mn–H": 1.92, "La–H": 2.69}, "neighbours": {"La": "12 H at 2.69 Å, 12 Ni at 3.16 Å and 4 Mn at 3.29 Å [LaH₁₂ cuboctahedron]", "Mn": "6 H at 1.92 Å, 12 Ni at 3.15 Å and 4 La at 3.29 Å [MnH₆ octahedron]", "Ni": "4 H (1 at 1.63 and 3 at 1.64 Å), 6 Ni (3 at 2.66 and 3 at 2.72 Å), 3 Mn at 3.15 Å and 3 La at 3.16 Å [NiH₄ tetrahedron]", "H1": "4 Ni at 1.63 Å", "H2": "2 Ni at 1.64 Å (111° apart), 1 Mn at 1.92 Å and 2 La at 2.69 Å"}, "lowest_mixture_of_other_formulas": [{"formula": "LaNi2H6", "space_group": "P6/mmm", "share_of_atoms": 0.692, "formation_energy_eV_per_atom": -0.463, "structure_is_from": "Alexandria"}, {"formula": "Mn2Ni6H", "space_group": "Fm-3m", "share_of_atoms": 0.173, "formation_energy_eV_per_atom": -0.183, "structure_is_from": "Alexandria"}, {"formula": "MnNi", "space_group": "Pm-3m", "share_of_atoms": 0.077, "formation_energy_eV_per_atom": -0.292, "structure_is_from": "the Materials Project"}, {"formula": "H2", "share_of_atoms": 0.058}], "energy_above_that_mixture_meV_per_atom": 123}, "notes_on_the_results": {"notes": ["Through its 12 H, La shares faces with 4 Mn, edges with 12 Ni, and corners with 12 La. Through its 6 H, Mn shares faces with 4 La, and corners with 12 Ni. Through its 4 H, Ni shares edges with 3 La, and corners with 3 Mn and 6 Ni (Ni–H–Ni 109 to 111°).", "The formation energy is relative to double hcp La, antiferromagnetic δ-Mn (lower in r²SCAN than its usual form), ferromagnetic fcc Ni and H₂ molecules."]}, "run_times": {"relaxation_and_ground_state": ["The learned potential PET-OMat, first guess at the structure, which DFT may not use (13 atoms): 6 s on 4 vCPUs (AMD EPYC).", "r²SCAN single point, 7 runs (13 atoms, spin-polarised): from 16 s (8×8×8 k-mesh, light settings) to 27 s (432 k-points, light settings) on 4 vCPUs, summing to 2.5 min.", "r²SCAN single point, 8 runs (spin-polarised): from 9 s to 45 s (both of those: 26 atoms, 216 k-points, light settings) on 16 vCPUs (Intel Xeon), summing to 2.3 min.", "r²SCAN relaxation, 2 runs (spin-polarised): 7 s (13 atoms, 7×7×7 k-mesh, 6 steps) and 31 s (26 atoms, 512 k-points, 5 steps) on 16 vCPUs.", "r²SCAN single point with band energies (13 atoms, 1,024 k-points, bands at 72 k-points, spin-polarised): 15 s on 16 vCPUs (Intel Xeon).", "r²SCAN single point with band energies (13 atoms, 1,024 k-points, bands at 6 k-points, spin-polarised): 24 s on 4 vCPUs (Intel Xeon).", "Together these used 63 vCPU-minutes."]}}